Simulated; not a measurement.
{"material": "amorphous SiO₂/largely crystalline HfO₂ with an oxide layer of 50% Ce and 50% Te", "family": "dipole layers between amorphous silica and largely crystalline hafnia", "design": {"dopant": "Ce", "codopant": "Te", "share": 50}, "added_cations_1e14_per_cm2": {"Ce": 3.63, "Te": 3.63}, "method": "Learned potentials made this structure. NEP89 quenched the two films, and PET-MAD relaxed them, and then, with every mass set to 25 u, melted the middle of the stack at 5000 K, held it at 3200 K for 4.5 ps, cooled it to 1400 K in 9 ps and then to 100 K, and relaxed it. r²SCAN at 500 eV (PAW, Γ point, dipole correction) then relaxed it for up to 12 steps, towards 0.12 eV/Å. Atoms tagged 0 stayed where the potentials put them, and those tagged 2 moved as one body. The undoped stacks' and crystalline oxides' values were calculated beforehand in the DFT code, with the same PAW files. A threshold shift is the vacuum step of a blank, which is the same stack with a layer of HfO₂, less this stack's.", "check_against_measurements": "This method missed its check: for six elements, differences between mean shifts were 0.32 V off, where 0.25 was allowed and predicting no change gives 0.44. That supports a large change's direction, and not its size. The other quantities are unchecked. No measured shift was compared for Ce. No measured shift was compared for Te.", "limits": "There is no silicon channel, gate metal or fixed charge, and the layer was put at the interface by hand. The potentials have no explicit long-range electrostatics. PET-MAD's energies favour large dipoles more than r²SCAN's do, so it probably exaggerates differences between layers. The slab's free faces can set its gap. The melt's height is fixed by an assumed volume for each oxide, which the added thickness mostly repeats.", "note": "This is one small glass. Its step scatters from glass to glass by 0.6 to 1.2 V, depending on the layer, so only the mean of many is a prediction. A state's shares are as the DFT code divides it among the atoms, and another division would give other shares.", "zero_of_the_shifts": "The blank only adds HfO₂ to HfO₂, which should shift nothing, yet its vacuum step lies 0.26 ± 0.05 V from that of the stack with no layer, for an unknown cause. So the zero of these shifts is unsure by about that much, and those from the blank were mostly more negative than the measured ones.", "threshold_shift_of_all_cells_V": {"mean": -0.607, "standard_error": 0.07, "cells": 121, "mean_from_the_stack_with_no_layer": -0.352}, "r2SCAN": {"vacuum_step_hafnia_less_silica_eV": -0.194, "slab_gap_eV": 0.974, "highest_filled_state_shares": {"Si": 0.0, "O": 0.95, "Hf": 0.05, "Ce": 0.0, "Te": 0.0}, "lowest_empty_state_shares": {"Si": 0.0, "O": 0.04, "Hf": 0.0, "Ce": 0.96, "Te": 0.0}, "threshold_shift_V": -1.647, "largest_force_left_eV_per_angstrom": 0.106, "dopants": {"Ce": {"effective_coordination_number": 3.75, "oxygen_bond_angstrom": 2.133, "share_of_its_oxygens_on_Si": 0.31, "share_of_its_oxygens_on_Hf": 0.62}, "Te": {"effective_coordination_number": 3.44, "oxygen_bond_angstrom": 1.931, "share_of_its_oxygens_on_Si": 0.38, "share_of_its_oxygens_on_Hf": 0.38}}, "Si_O_Si_bridges": 42, "oxygens_on_one_Si": 13, "O_O_bonds": 0}, "structure_from_the_learned_potentials": {"cell_angstrom": [10.5, 10.5, 30.0], "elements": "Si O O O O Si Si O O O Si O Si O O Si Si O Si Si O O O O O O O Si O O Si O O O O O O O Si O Si Si O O Si O Si O O O O Si O O O O Si O O O Si O O Si O O Si O O Si Si Si O O O O Hf O O Hf Hf O O O O O Hf O O O O O Hf O O O Hf O O O O O O Hf O O Hf Hf Hf O O O O O Hf O O Hf Hf Hf O O Hf O O Hf O O O O Hf Hf O O Hf O Hf O Hf Hf O Hf Hf O Ce O O O Te O O O Ce O O O O Te Te O O Ce Ce O Te O O O", "tags": "111110100100100011010101010011010011110010011010100100100001111001011011112111211211121112121122212211112122121221111112222221212122112222122222111111111111111111111111", "positions_angstrom": [[1.814, 4.298, 13.016], [5.231, 3.091, 12.556], [1.882, 8.159, 11.24], [5.952, 8.112, 14.54], [0.149, 2.709, 20.682], [1.683, 9.349, 5.975], [9.153, 6.877, 9.637], [3.358, 4.165, 8.571], [4.925, 0.256, 5.733], [9.449, 0.833, 13.14], [9.61, 0.079, 6.16], [5.833, 0.377, 8.2], [2.617, 1.374, 13.207], [0.012, 7.313, 8.852], [5.95, 8.423, 5.404], [5.747, 9.278, 8.47], [8.696, 2.389, 10.013], [2.441, 2.87, 12.496], [7.364, 8.308, 6.248], [5.171, 2.65, 14.198], [2.105, 6.207, 7.819], [5.174, 6.148, 16.397], [8.967, 1.576, 5.982], [0.299, 4.214, 12.316], [4.511, 8.769, 7.524], [5.805, 9.014, 10.066], [7.072, 8.589, 7.831], [4.584, 9.181, 5.93], [7.036, 5.289, 13.644], [10.01, 3.341, 9.934], [1.116, 0.447, 8.28], [3.779, 1.758, 14.451], [8.209, 4.13, 6.672], [3.106, 8.949, 5.252], [10.427, 6.601, 16.762], [4.048, 0.705, 12.257], [9.115, 0.912, 10.52], [6.684, 2.213, 14.546], [8.014, 2.541, 6.904], [8.266, 6.064, 8.572], [9.066, 10.475, 11.83], [0.682, 6.831, 7.447], [0.907, 7.991, 6.369], [2.474, 5.686, 12.429], [7.021, 8.538, 11.081], [1.533, 2.036, 8.265], [10.188, 1.281, 14.532], [8.243, 2.182, 8.476], [1.423, 5.013, 10.031], [2.145, 10.183, 7.287], [6.48, 2.259, 6.496], [1.254, 9.657, 11.256], [10.131, 0.107, 7.717], [10.202, 5.732, 6.791], [8.808, 2.844, 18.824], [7.892, 6.78, 6.078], [8.597, 5.654, 7.022], [3.987, 2.076, 7.305], [8.492, 9.428, 5.84], [7.565, 9.822, 11.936], [0.072, 4.597, 10.747], [3.542, 6.429, 10.132], [7.686, 3.021, 11.096], [5.31, 1.259, 6.937], [0.48, 10.253, 5.281], [3.629, 2.04, 9.961], [3.064, 2.584, 8.504], [1.345, 10.358, 9.781], [8.29, 8.09, 10.194], [2.675, 5.5, 9.138], [2.97, 7.012, 11.577], [5.242, 4.563, 16.559], [8.908, 5.342, 19.094], [1.701, 8.117, 18.99], [1.912, 9.332, 22.934], [3.716, 7.899, 20.618], [7.128, 9.576, 19.231], [0.1, 7.957, 20.942], [8.91, 9.332, 22.932], [5.748, 8.004, 16.606], [1.92, 6.801, 20.599], [3.662, 9.006, 24.747], [7.297, 8.016, 20.61], [0.349, 3.986, 17.117], [0.188, 0.22, 21.131], [1.908, 1.359, 22.732], [0.198, 4.157, 19.278], [4.114, 7.775, 12.401], [3.667, 5.461, 21.105], [5.411, 4.08, 22.933], [1.713, 0.215, 19.015], [8.912, 4.084, 22.936], [5.483, 6.857, 20.557], [3.559, 0.233, 21.062], [3.661, 1.313, 24.687], [0.16, 6.565, 24.697], [3.663, 10.445, 23.216], [4.148, 9.088, 16.842], [7.161, 6.564, 24.692], [1.912, 4.084, 22.931], [0.137, 5.421, 21.037], [7.194, 0.228, 21.038], [3.572, 2.732, 20.934], [5.352, 1.538, 20.667], [0.164, 3.754, 24.746], [7.196, 5.469, 21.056], [5.411, 7.859, 24.323], [0.16, 10.447, 23.217], [7.088, 4.109, 19.37], [7.16, 3.754, 24.748], [7.211, 2.735, 20.867], [0.16, 9.007, 24.746], [8.909, 1.36, 22.736], [1.912, 5.357, 19.201], [3.677, 4.144, 19.481], [5.358, 2.918, 19.222], [9.011, 0.084, 19.157], [8.884, 1.582, 20.579], [8.937, 6.736, 20.593], [8.91, 7.86, 24.323], [8.912, 6.611, 22.738], [3.662, 6.564, 24.695], [5.41, 2.608, 24.322], [5.409, 1.359, 22.736], [0.161, 1.314, 24.689], [1.933, 1.542, 20.578], [7.159, 9.005, 24.747], [6.641, 7.266, 11.984], [5.409, 6.607, 22.739], [10.199, 9.352, 11.624], [8.911, 2.608, 24.322], [1.91, 7.861, 24.326], [9.491, 2.754, 14.776], [5.411, 5.408, 19.2], [0.161, 5.199, 23.223], [5.412, 9.33, 22.93], [3.662, 5.197, 23.221], [7.162, 1.313, 24.693], [0.206, 9.429, 19.57], [7.162, 5.196, 23.221], [1.91, 6.611, 22.742], [1.911, 2.609, 24.318], [7.162, 10.447, 23.219], [3.661, 3.755, 24.746], [3.582, 9.333, 18.889], [9.528, 5.838, 10.828], [9.217, 8.084, 18.723], [7.93, 6.845, 16.33], [9.27, 5.18, 16.224], [5.642, 8.034, 18.748], [6.881, 0.99, 17.729], [1.775, 0.16, 12.415], [8.056, 1.928, 16.675], [2.013, 2.866, 18.851], [9.701, 0.493, 15.84], [5.357, 0.049, 19.3], [6.654, 4.002, 17.158], [9.185, 8.219, 16.78], [5.112, 1.73, 11.166], [4.862, 3.979, 15.065], [7.422, 9.126, 17.133], [2.122, 3.113, 16.347], [8.263, 3.849, 13.206], [3.869, 4.073, 17.336], [5.472, 6.702, 13.424], [1.332, 1.454, 14.447], [1.864, 4.317, 14.621], [9.572, 5.392, 14.41]]}, "structure_after_r2SCAN": {"cell_angstrom": [10.5, 10.5, 30.0], "elements": "Si O O O O Si Si O O O Si O Si O O Si Si O Si Si O O O O O O O Si O O Si O O O O O O O Si O Si Si O O Si O Si O O O O Si O O O O Si O O O Si O O Si O O Si O O Si Si Si O O O O Hf O O Hf Hf O O O O O Hf O O O O O Hf O O O Hf O O O O O O Hf O O Hf Hf Hf O O O O O Hf O O Hf Hf Hf O O Hf O O Hf O O O O Hf Hf O O Hf O Hf O Hf Hf O Hf Hf O Ce O O O Te O O O Ce O O O O Te Te O O Ce Ce O Te O O O", "tags": "111110100100100011010101010011010011110010011010100100100001111001011011112111211211121112121122212211112122121221111112222221212122112222122222111111111111111111111111", "positions_angstrom": [[1.753, 4.325, 12.974], [5.168, 3.034, 12.49], [1.791, 8.162, 11.224], [5.841, 8.311, 14.31], [-0.187, 3.024, 20.446], [1.683, 9.349, 5.975], [9.144, 6.896, 9.629], [3.358, 4.165, 8.571], [4.925, 0.256, 5.733], [9.323, 0.699, 13.267], [9.61, 0.079, 6.16], [5.833, 0.377, 8.2], [2.525, 1.393, 13.2], [0.012, 7.313, 8.852], [5.95, 8.423, 5.404], [5.747, 9.278, 8.47], [8.647, 2.446, 10.017], [2.391, 2.898, 12.481], [7.364, 8.308, 6.248], [5.036, 2.685, 14.154], [2.105, 6.207, 7.819], [4.872, 6.376, 16.049], [8.967, 1.576, 5.982], [0.248, 4.215, 12.276], [4.511, 8.769, 7.524], [5.774, 9.008, 10.056], [7.072, 8.589, 7.831], [4.584, 9.181, 5.93], [6.889, 5.326, 13.718], [9.966, 3.382, 9.893], [1.116, 0.447, 8.28], [3.691, 1.749, 14.413], [8.209, 4.13, 6.672], [3.106, 8.949, 5.252], [10.066, 6.932, 16.543], [3.929, 0.668, 12.23], [9.065, 1.006, 10.627], [6.524, 2.244, 14.583], [8.014, 2.541, 6.904], [8.266, 6.064, 8.572], [8.997, 10.476, 11.865], [0.682, 6.831, 7.447], [0.907, 7.991, 6.369], [2.424, 5.707, 12.396], [6.991, 8.52, 11.058], [1.533, 2.036, 8.265], [10.082, 1.367, 14.545], [8.243, 2.182, 8.476], [1.404, 5.012, 10.005], [2.145, 10.183, 7.287], [6.48, 2.259, 6.496], [1.185, 9.668, 11.252], [10.131, 0.107, 7.717], [10.202, 5.732, 6.791], [8.505, 3.185, 18.596], [7.892, 6.78, 6.078], [8.597, 5.654, 7.022], [3.987, 2.076, 7.305], [8.492, 9.428, 5.84], [7.505, 9.809, 11.915], [0.045, 4.618, 10.716], [3.514, 6.453, 10.12], [7.629, 3.138, 11.046], [5.31, 1.259, 6.937], [0.48, 10.253, 5.281], [3.638, 2.048, 9.954], [3.064, 2.584, 8.504], [1.323, 10.358, 9.777], [8.268, 8.103, 10.168], [2.675, 5.5, 9.138], [2.901, 7.036, 11.545], [4.934, 4.792, 16.316], [8.548, 5.682, 18.838], [1.31, 8.41, 18.712], [1.54, 9.656, 22.673], [3.361, 8.205, 20.274], [6.762, 9.922, 18.954], [-0.284, 8.289, 20.66], [8.538, 9.656, 22.672], [5.459, 8.258, 16.363], [1.551, 7.124, 20.336], [3.29, 9.33, 24.486], [6.944, 8.356, 20.37], [-0.024, 4.324, 16.92], [-0.175, 0.524, 20.86], [1.536, 1.683, 22.472], [-0.205, 4.494, 19.088], [4.038, 7.836, 12.332], [3.304, 5.798, 20.848], [5.039, 4.404, 22.672], [1.371, 0.521, 18.743], [8.54, 4.408, 22.675], [5.14, 7.185, 20.298], [3.181, 0.551, 20.82], [3.289, 1.637, 24.426], [-0.212, 6.889, 24.437], [3.291, 10.769, 22.955], [3.82, 9.288, 16.511], [6.79, 6.888, 24.431], [1.54, 4.408, 22.67], [-0.239, 5.753, 20.783], [6.835, 0.547, 20.757], [3.175, 3.061, 20.678], [4.983, 1.821, 20.404], [-0.208, 4.078, 24.485], [6.822, 5.794, 20.786], [5.039, 8.183, 24.062], [-0.212, 10.771, 22.956], [6.716, 4.412, 19.114], [6.788, 4.078, 24.487], [6.858, 3.05, 20.603], [-0.212, 9.331, 24.485], [8.537, 1.684, 22.475], [1.545, 5.644, 18.965], [3.331, 4.485, 19.255], [4.969, 3.236, 19.01], [8.683, 0.448, 18.866], [8.525, 1.903, 20.334], [8.554, 7.077, 20.355], [8.538, 8.184, 24.063], [8.54, 6.935, 22.478], [3.291, 6.888, 24.434], [5.039, 2.932, 24.061], [5.037, 1.683, 22.476], [-0.211, 1.638, 24.428], [1.584, 1.826, 20.348], [6.787, 9.329, 24.486], [6.588, 7.229, 11.917], [5.037, 6.931, 22.478], [10.125, 9.368, 11.588], [8.539, 2.932, 24.061], [1.538, 8.185, 24.066], [9.379, 2.84, 14.659], [5.036, 5.731, 18.938], [-0.21, 5.523, 22.963], [5.04, 9.654, 22.67], [3.29, 5.521, 22.961], [6.79, 1.637, 24.433], [-0.157, 9.757, 19.285], [6.79, 5.52, 22.96], [1.538, 6.935, 22.481], [1.539, 2.933, 24.058], [6.79, 10.771, 22.959], [3.289, 4.079, 24.486], [3.191, 9.598, 18.539], [9.521, 5.87, 10.828], [8.816, 8.467, 18.413], [7.561, 7.151, 16.174], [8.981, 5.462, 16.071], [5.385, 8.318, 18.441], [6.547, 1.406, 17.872], [1.658, 0.186, 12.419], [7.811, 1.991, 16.634], [1.664, 3.145, 18.552], [9.681, 0.729, 15.964], [4.924, 0.266, 19.095], [6.32, 4.262, 16.98], [8.812, 8.537, 16.483], [5.061, 1.638, 11.179], [4.664, 4.081, 14.861], [7.086, 9.592, 16.782], [1.762, 3.254, 16.326], [8.174, 3.984, 13.157], [3.531, 4.358, 17.085], [5.374, 6.794, 13.366], [1.22, 1.534, 14.41], [1.704, 4.399, 14.573], [9.445, 5.53, 14.275]]}, "run_times": ["melt and quench of 2 cells with the learned potential PET-MAD, 64 runs (168 atoms): 3,313 to 7,117 s each on 4 vCPUs (AMD EPYC).", "r²SCAN relaxation, 127 runs (168 atoms): 425 to 18,325 s each on 16 vCPUs (AMD EPYC, Intel Xeon).", "HSE06 single point, 4 runs (168 atoms): 764 to 3,109 s each on 16 vCPUs (AMD EPYC, Intel Xeon)."]}